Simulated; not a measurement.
{"formula": "NaSn2SbCl8", "space_group": "P2/m", "property": "Bader charges", "method": {"name": "r²SCAN+rVV10, with Bader's analysis of the density", "program": "our DFT code", "known_error": "In our tests on over 100 crystals, our DFT code's and VASP's mean charges of an element differed by 0.01 e in the median, and by about 0.3 e at most, in perchlorates, where our DFT code's match a calculation with all the electrons."}, "notes": ["A Bader charge is not an oxidation state: in a salt it's usually smaller, and in an alloy it also counts how the atoms share the space.", "Our own script averages the atoms' charges, and gives any maximum of the density on a bond between two like atoms of a non-metal or metalloid to those atoms.", "The values leave out spin–orbit coupling.", "The remaining notes are on the crystal's structure and ground state.", "The gap of a halide in r²SCAN+rVV10 is typically 25 to 35% too narrow, by our tests.", "With spin–orbit coupling a gap in r²SCAN+rVV10 is usually too narrow, so it needn't be nearer the real one than the gap without."], "structure": {"cell": {"a": 6.368, "b": 8.133, "c": 6.662, "beta": 91.33}, "sites": [["Na", "1a", 0, 0, 0], ["Sn", "2l", 0.5, 0.2466, 0.5], ["Sb", "1b", 0, 0.5, 0], ["Cl", "2m", 0.2659, 0, 0.6518], ["Cl", "2n", 0.2223, 0.5, 0.6713], ["Cl", "4o", 0.2415, 0.2577, 0.1468]], "relaxed_in": "r²SCAN+rVV10", "starting_structure": "a calculated one from the Alexandria database"}, "values": {"mean_charges_e": {"Na": 0.89, "Sn": 1.36, "Sb": 1.71, "Cl": -0.67}, "mean_basin_volumes_Å3": {"Na": 9.5, "Sn": 22.3, "Sb": 18.6, "Cl": 33.5}}, "ground_state": {"method": "r²SCAN+rVV10", "program": "our DFT code", "energy_above_hull_meV_per_atom": 63, "magnetic_order": "none"}, "run_times": {"this_property": ["Our DFT code, r²SCAN+rVV10 single point with Bader charges (12 atoms, 108 k-points): 17 s on 16 vCPUs (Intel Xeon)."]}}